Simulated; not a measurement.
{"formula": "Rh2IrPt", "space_group": "P4/mmm", "property": "electric field gradients and quadrupole couplings", "method": {"name": "r²SCAN", "program": "dft", "known_error": "These runs use's own PAW data, which differ from the ground state's."}, "notes": ["The gradients are for atoms at rest. Vzz is the tensor's principal value of largest size. A coupling is the size of eQVzz/h, for the isotope's tabulated quadrupole moment Q (Stone, IAEA, INDC(NDS)-0833, 2021).", "Spin–orbit coupling is left out, which can move the gradients at and beside Ir and Pt. In our tests it moved some heavy elements' by next to nothing, and Bi's in Bi₂Se₃ by over half.", "We haven't compared a gradient at Pt with measurement, so the known error doesn't cover it."], "caution": "Some of these results are doubtful; see the notes after them.", "structure": {"cell": {"a": 2.713, "c": 7.73}, "sites": [["Rh", "2g", 0, 0, 0.2405], ["Ir", "1c", 0.5, 0.5, 0], ["Pt", "1d", 0.5, 0.5, 0.5]], "relaxed_in": "r²SCAN", "starting_structure": "a calculated one from the Alexandria database"}, "values": {"sites": {"Rh": {"Vzz_1e21_V_per_m2": null}, "Ir": {"Vzz_1e21_V_per_m2": -2.1, "asymmetry": 0.0, "Vzz_axis": "along c", "isotope": "191Ir", "quadrupole_coupling_size_MHz": 41.5, "highest_NQR_line_MHz": 20.7}, "Pt": {"Vzz_1e21_V_per_m2": 2.49, "asymmetry": 0.0}}}, "ground_state": {"method": "r²SCAN", "program": "dft", "energy_above_hull_meV_per_atom": 0, "magnetic_order": "none"}, "notes_on_the_results": {"notes": ["In 10²¹ V/m², Vzz comes out as −0.09 (asymmetry 0.00) at Rh. That isn't given as a value, since it changes much with the k-points.", "By Löwdin's projections in the DFT code, Ir's d orbitals hold 7.79 electrons, and dxy + dx²−y² − (dxz + dyz)/2 − dz² is −0.04, with z along the axis of Vzz. These counts move charge from anions to cations, so they compare only between sites with like neighbours, and to about 0.03 electron. A positive imbalance makes Vzz more positive, but uneven p orbitals, which aren't counted, often outweigh it.", "The gradient at Pt is what is left of large parts that cancel.", "The gradient at Ir is less sure than the known error says.", "At Pt, a coarser mesh of k-points may change the gradient by up to a quarter, or by 0.04 × 10²¹ V/m² where it is small."]}, "run_times": {"this_property": ["r²SCAN single point with electric field gradients (4 atoms, 16,820 k-points): 2.4 min on 4 vCPUs (Intel Xeon).", "r²SCAN single point with electric field gradients on a coarser k-mesh as a check (4 atoms, 6,776 k-points): 54 s on 4 vCPUs (Intel Xeon).", "r²SCAN single point (4 atoms, 3,468 k-points): 20 s on 4 vCPUs (AMD EPYC).", "Together these used 15 vCPU-minutes."]}}